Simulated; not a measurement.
{"formula": "YH2", "space_group": "Fm-3m", "property": "relaxed structure and ground state", "method": {"name": "r²SCAN", "program": "dft", "in_general": "The crystal is relaxed with density functional theory in a plane-wave PAW code, using r²SCAN, a meta-GGA functional, with spin. DFT starts from a learned potential's guess (PET-MAD or PET-OMat) where that lies near the starting structure, and from the starting structure too where the guess goes far. A few collinear magnetic orders are tried wherever a moment survives, and the relaxation keeps the starting symmetry unless such an order lowers it. All this is at 0 K, for perfectly ordered crystals, without zero-point energy, spin–orbit coupling, a Hubbard U or long-range dispersion forces."}, "values": {"volume_Å3_per_atom": 11.73, "density_g_per_cm3": 4.29, "formation_energy_eV_per_atom": -0.799, "cohesive_energy_eV_per_atom": 3.73, "band_gap_eV": 0.0, "magnetic_order": "none"}, "structure": {"cell": {"a": 5.201}, "sites": [["Y", "4a", 0, 0, 0], ["H", "8c", 0.25, 0.25, 0.25]], "relaxed_in": "r²SCAN", "starting_structure": "a measured one from the Crystallography Open Database", "before_relaxation": {"space_group": "Fm-3m", "cell": {"a": 5.199}, "sites": [["Y", "4a", 0, 0, 0], ["H", "8c", 0.25, 0.25, 0.25]]}}, "measured": ["Measured at an unlisted temperature: a = 5.199 Å (Wyckoff, Crystal Structures, volume 1, 1963; COD 9009050). The relaxed volume is 0.1% larger."], "notes_on_the_results": {"notes": ["Relaxed YH₂: space group Fm-3m, 3 atoms in the primitive cell, 11.73 Å³ per atom, 4.29 g/cm³", "Neighbours: Y has 8 H at 2.25 Å and 12 Y at 3.68 Å [YH₈ cube]. H has 4 Y at 2.25 Å.", "Formation energy: −0.799 eV per atom, from hcp Y (space group P6_3/mmc, ferromagnetic in r²SCAN, unlike the real metal; the moments lower it by about 40 meV per atom) and H₂ molecules.", "Cohesive energy: 3.73 eV per atom, from free atoms. The elements' own are Y 4.12, H 2.34. The calculated values leave out spin–orbit coupling.", "Magnetism: no moments.", "This is the lowest state found from two collinear starts. On the structure relaxed from parallel spins, rougher runs with fewer k-points give the states these energies in meV per Y: parallel, −3.3; no moments, 0. With each relaxed and with the full k-points, none of them keeps its moments.", "Band gap (r²SCAN): none, so it is a metal. The density of states at the Fermi level, averaged over about 0.1 eV, is 0.22 per eV per atom."]}, "run_times": {"this_calculation": ["The learned potential PET-MAD, first guess at the structure, which DFT may not use (3 atoms): 15 s on 4 vCPUs (Intel Xeon).", "r²SCAN single point, 4 runs (3 atoms): from 3 s (1,024 k-points, light settings) to 8 s (6×6×6 k-mesh, spin-polarised) on 4 vCPUs, summing to 20 s.", "r²SCAN relaxation, 2 runs (3 atoms, 4 steps): 7 s (18×18×18 k-mesh) and 9 s (1,024 k-points) on 4 vCPUs (Intel Xeon).", "r²SCAN relaxation (3 atoms, 18×18×18 k-mesh, spin-polarised, 4 steps): 13 s on 16 vCPUs (Intel Xeon).", "r²SCAN single point with band energies (3 atoms, 11×11×11 k-mesh, bands at 199 k-points): 6 s on 4 vCPUs (Intel Xeon).", "Together these used 7.3 vCPU-minutes."]}}